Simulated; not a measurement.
{"formula": "HfZrO4", "space_group": "P2_1", "property": "elastic stiffness", "method": {"name": "r²SCAN, from the stresses under strains of about 1% with the atoms relaxed, at 0 K", "program": "our DFT code", "known_error": "In our tests of r²SCAN on semiconductors and insulators without moments, the bulk modulus was typically 6% from the measured one (167 crystals), and the shear modulus 4%, mostly too high (57)."}, "notes": ["The constants are the independent ones, in Voigt's notation, with x along a and y in the plane of a and b.", "The first three moduli are a polycrystal's, as Hill's means of Reuss's and Voigt's bounds, and they give the sound speeds and the Debye temperature. The hydrostatic bulk modulus is a single crystal's, in the limit of zero pressure. The minimum conductivity is Cahill's estimate of what vibrations alone would carry in the same solid fully disordered, at high temperature, and isn't the crystal's.", "An elastically stable crystal can still have unstable vibrations.", "The values leave out spin–orbit coupling.", "The remaining notes are on the crystal's structure and ground state.", "The gap in r²SCAN is typically 20 to 30% too narrow, by our tests."], "values": {"bulk_modulus_GPa": 214, "shear_modulus_GPa": 112, "young_modulus_GPa": 287, "poisson_ratio": 0.28, "elastically_stable": true, "elastic_constants_GPa": {"C11": 402, "C12": 130, "C13": 143, "C22": 394, "C23": 107, "C33": 371, "C44": 88.8, "C55": 129, "C66": 91.7, "C15": 4.0, "C25": 0.8, "C35": 0.1, "C46": -1.6}, "density_g_per_cm3": 8.2, "hydrostatic_bulk_modulus_GPa": 213, "bulk_modulus_bounds_GPa": [213, 214], "shear_modulus_bounds_GPa": [110, 114], "universal_anisotropy_index": 0.19, "bulk_over_shear_modulus": 1.9, "young_moduli_along_x_y_z_GPa": [326, 341, 310], "linear_compressibilities_along_x_y_z_per_TPa": [1.36, 1.63, 1.7], "longitudinal_sound_speed_km_per_s": 6.66, "transverse_sound_speed_km_per_s": 3.7, "mean_sound_speed_km_per_s": 4.12, "debye_temperature_K": 548, "minimum_lattice_thermal_conductivity_W_per_m_K": 1.6}, "structure": {"cell": {"a": 5.051, "b": 5.078, "c": 5.267, "beta": 90.03}, "sites": [["Hf", "2a", 0.2324, 0, 0.032], ["Zr", "2a", 0.2341, 0.5011, 0.4687], ["O", "2a", 0.0367, 0.2498, 0.7327], ["O", "2a", 0.0386, 0.7501, 0.7709], ["O", "2a", 0.428, 0.1387, 0.3662], ["O", "2a", 0.4338, 0.6433, 0.133]], "relaxed_in": "r²SCAN", "starting_structure": "an ordered model of a disordered alloy, made by putting other elements into a structure from the Materials Project or the Crystallography Open Database and relaxing it with the learned potential PET-OMat"}, "ground_state": {"method": "r²SCAN", "program": "our DFT code", "energy_above_hull_meV_per_atom": 19, "magnetic_order": "none"}, "repeats": [{"of": "small strains", "report": ["VASP relaxed and strained the crystal again, in r²SCAN.", "Elastic constants in GPa (atoms relaxed under strains of about 1%, x along a and y in the plane of a and b): C₁₁ = 407, C₁₂ = 133, C₁₃ = 149, C₂₂ = 398, C₂₃ = 111, C₃₃ = 382, C₄₄ = 91.0, C₅₅ = 132, C₆₆ = 92.9, C₁₅ = 4.7, C₂₅ = 1.5, C₃₅ = 1.2, C₄₆ = −1.4.", "A polycrystal, by Hill's mean: bulk modulus 219 GPa, shear modulus 114 GPa, Young's modulus 292 GPa, Poisson's ratio 0.28."], "run_times": {"this_calculation": ["The learned potential PET-OMat, finite-difference Hessian to precondition DFT's relaxation, 9 runs (12 atoms): 10 to 12 s each on 4 vCPUs (AMD EPYC), summing to 98 s."]}}], "run_times": {"this_property": ["Our DFT code, r²SCAN relaxation in a fixed cell for the elastic constants, 9 runs (12 atoms, 128 k-points): from 25 s (3 steps) to 3.8 min (5 steps) on 4 vCPUs, summing to 12 min."]}}